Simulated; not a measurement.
{"formula": "Cs3Y3PuS8", "space_group": "R-3m", "property": "Bader charges", "method": {"name": "r²SCAN+rVV10, with Bader's analysis of the density", "program": "our DFT code", "known_error": "In our tests on over 100 crystals, our DFT code's and VASP's mean charges of an element differed by 0.01 e in the median, and by about 0.3 e at most, in perchlorates, where our DFT code's match a calculation with all the electrons."}, "notes": ["Sites are numbered by element in the order of the structure's list, and are given only where an element's atoms differ by 0.05 e or more.", "A Bader charge is not an oxidation state: in a salt it's usually smaller, and in an alloy it also counts how the atoms share the space.", "Our own script averages the atoms' charges, and gives any maximum of the density on a bond between two like atoms of a non-metal or metalloid to those atoms.", "The values leave out spin–orbit coupling.", "The remaining notes are on the crystal's structure and ground state.", "A partly filled 5f shell has several states in r²SCAN, and a calculation can end in one that is up to 0.1 eV per atom above the lowest, with another gap and another ranking of the magnetic orders.", "r²SCAN puts the filled 5f levels of plutonium too high and the empty ones too low, so the real gap may be much wider than r²SCAN's.", "r²SCAN+rVV10 can choose the wrong magnetic order, or give one to a crystal that really has none."], "caution": "The crystal's structure or ground state is in some doubt; see the notes after the results.", "structure": {"cell": {"a": 8.047, "c": 24.391}, "sites": [["Cs", "9d", 0.5, 0, 0.5], ["Y", "9e", 0.5, 0, 0], ["Pu", "3a", 0, 0, 0], ["S", "6c", 0, 0, 0.273], ["S", "18h", 0.164, 0.836, 0.0595]], "relaxed_in": "r²SCAN+rVV10", "starting_structure": "a calculated one from the Alexandria database"}, "values": {"mean_charges_e": {"Cs": 0.81, "Y": 2.04, "Pu": 1.98, "S": -1.31}, "charges_of_unlike_sites_e": {"S1": -1.41, "S2": -1.28}, "mean_basin_volumes_Å3": {"Cs": 36.4, "Y": 14.6, "Pu": 18.8, "S": 33.2}}, "ground_state": {"method": "r²SCAN+rVV10", "program": "our DFT code", "energy_above_hull_meV_per_atom": 8, "magnetic_order": "ferromagnetic", "kind_of_order_is_decided_in_this_method": false}, "notes_on_the_results": {"notes": ["The basins leave out 4% of the cell, where the density is under 0.001 electrons per bohr³.", "The remaining notes are on the crystal's structure and ground state.", "The ground state's moments on plutonium are the spins alone, without the orbital moments that spin–orbit coupling brings. The real moments on plutonium, and their order, may be quite different, or they may vanish.", "The magnetic order is undecided, since the lowest states are too close to rank with confidence.", "The gap depends on the order: in r²SCAN+rVV10 and on the same k-points, another state, with opposed spins and no net moment, has a gap that is 0.13 eV wider."]}, "run_times": {"this_property": ["Our DFT code, r²SCAN+rVV10 single point with Bader charges (30 atoms, 48 k-points, spin-polarised): 3.7 min on 16 vCPUs (Intel Xeon)."]}}